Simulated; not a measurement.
{"formula": "CdNpCl6", "space_group": "C2/m", "property": "effective masses", "method": {"name": "r²SCAN+rVV10 without spin–orbit coupling or phonons, as the bare bands' conductivity masses, averaged over each edge's carriers at 300 K", "program": "The DFT code and BoltzTraP2 26.3.1"}, "notes": ["A carrier's mass is the harmonic mean over directions.", "The distance to the next band is the least at one k-point, among the states within 0.1 eV of the edge.", "The masses are averaged over magnetic domains.", "The moments are held in their order, which a real crystal may have lost at 300 K. Another order, even of nearly the same energy, can halve or double a heavy mass.", "Values are capped at 50 mₑ. A heavier mass is only rough, and the interpolation's noise can make it far too light.", "In reality an actinide's 5f bands are much changed by spin–orbit coupling and by correlation, which are left out, so the figures for any edge that is made of them are only a rough guide.", "The remaining notes are on the crystal's structure and ground state.", "A partly filled 5f shell has several states in r²SCAN, and a calculation can end in one that is up to 0.1 eV per atom above the lowest, with another gap and another ranking of the magnetic orders.", "The ground state's moments on neptunium are the spins alone, without the orbital moments that spin–orbit coupling brings. The real moments on neptunium, and their order, may be quite different, or they may vanish.", "r²SCAN puts the filled 5f levels of neptunium too high and the empty ones too low, so the real gap may be much wider than r²SCAN's, as it was by 1.5 to 2 eV in our tests of three dioxides.", "With spin–orbit coupling a gap in r²SCAN+rVV10 is usually too narrow, so it needn't be nearer the real one than the gap without.", "r²SCAN+rVV10 can choose the wrong magnetic order, or give one to a crystal that really has none."], "caution": "Some of these results are doubtful; see the notes after them.", "structure": {"cell": {"a": 6.488, "b": 10.974, "c": 6.484, "beta": 107.95}, "sites": [["Cd", "2a", 0, 0, 0], ["Np", "2d", 0, 0.5, 0.5], ["Cl", "4i", 0.2526, 0, 0.7453], ["Cl", "8j", 0.2495, 0.1638, 0.2479]], "relaxed_in": "r²SCAN+rVV10", "starting_structure": "a calculated one from the Alexandria database"}, "values": {"electron_mass_mₑ": 33, "electron_masses_by_direction_mₑ": {"at 5° from c": 16, "at 5° from the normal to the bc plane": "over 50", "along b": "over 50"}, "electron_mass_within_layers_mₑ": 25, "electron_density_of_states_mass_mₑ": 15, "effective_density_of_conduction_states_at_300_K_per_cm3": 1.4e+21, "distance_to_the_next_conduction_band_of_its_spin_eV": 0.0, "hole_mass_mₑ": 21, "hole_masses_by_direction_mₑ": {"at 2° from c": 12, "along b": 24, "at 2° from the normal to the bc plane": "over 50"}, "hole_mass_within_layers_mₑ": 20, "hole_density_of_states_mass_mₑ": 13, "effective_density_of_valence_states_at_300_K_per_cm3": 1.2e+21, "distance_to_the_next_valence_band_of_its_spin_eV": 0.0}, "ground_state": {"method": "r²SCAN+rVV10", "program": "dft", "energy_above_hull_meV_per_atom": 27, "magnetic_order": "antiferromagnetic"}, "notes_on_the_results": {"notes": ["Electrons: 15.7 mₑ at 5° from c, 60 at 5° from the normal to the bc plane and 87 along b, with a harmonic mean of 32.6. Within the layers the mass runs from 15.7 mₑ at 5° from c to 60 at 5° from the normal to the bc plane, with a harmonic mean of 24.9, or 23.9 with the heavier counted as 50. Their density-of-states mass, with all bands and valleys, is 14.6 mₑ. At the edge's own wavevector, the next band of its spin lies 0.10 eV higher. Among the states within 0.1 eV of the edge, that vertical distance falls to zero.", "Holes: 11.9 mₑ at 2° from c, 24.2 along b and 63 at 2° from the normal to the bc plane, with a harmonic mean of 21.2. Within the layers the mass runs from 11.9 mₑ at 2° from c to 63 at 2° from the normal to the bc plane, with a harmonic mean of 20.0, or 19.2 with the heavier counted as 50. Their density-of-states mass, with all bands and valleys, is 13.0 mₑ. At the edge's own wavevector, the next band of its spin lies 0.05 eV lower. Among the states within 0.1 eV of the edge, that vertical distance falls to zero.", "The gap of these bands, 1.73 eV, is well under HSE06's, 3.44, so their edges may be other states than the real ones, or have other shapes.", "The magnetic cell is twice as large as the crystal's primitive cell. That folds the bands, so the next band can be the same one, brought from another wavevector.", "The interpolation failed our checks on a uniform k-mesh of 140 points, so these masses are from one of 378, with any finer points near the band edges."], "on_the_method": {"known_error": "We have no test on magnets or on bands as narrow as its electrons' and holes', whose masses depend strongly on the functional, and whose real carriers often hop as small polarons."}}, "run_times": {"this_property": ["r²SCAN+rVV10 single point with band energies, 9 runs (16 atoms, 96 k-points, spin-polarised): from 3.8 min (bands at 125 k-points) to 8.4 min (bands at 403 k-points) on 16 vCPUs, summing to 46 min.", "BoltzTraP2, band interpolation and Boltzmann transport, 2 runs (16 atoms, 14 bands): 6 s (156 irreducible k-points) and 8 s (956 irreducible k-points) on 4 vCPUs (AMD EPYC).", "Together these used 12 vCPU-hours."]}}